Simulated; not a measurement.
{"formula": "MgFeNpO6", "space_group": "P-31c", "property": "Mössbauer parameters", "of": {"nucleus": "237Np"}, "method": {"name": "r²SCAN", "program": "dft", "known_error": "In our tests its isomer shifts missed 6 measured ones by 6 mm/s on average, of a range of 92."}, "notes": ["The parameters are for atoms at rest. They are calculated with harder PAW data than usual. Velocities are for the γ ray of 59.54 keV. They are calculated without the U, on the structure and in the magnetic order that r²SCAN+U gave. The coupling is eQVzz, for the ground level's tabulated quadrupole moment Q of +3886 mb (Stone, IAEA, INDC(NDS)-0833, 2021).", "The isomer shift is against NpAl₂, from the density at the nucleus by a straight line that is fitted to the measured shifts of 6 sites. So few sites, of which only one is in a metal, make the known error itself unsure. The one of Np(VI) was missed by 16 mm/s when it was left out of the fit. We haven't compared this nucleus's calculated couplings with measured ones.", "Spin–orbit coupling is left out, which can move the gradients at and beside Np. In our tests it moved some heavy elements' by next to nothing, and Bi's in Bi₂Se₃ by over half.", "The gradients are those of the magnetic state, whose order, uneven filling of the orbitals or slight distortion can give a site a gradient or an asymmetry that the structure's symmetry forbids.", "The remaining notes are on the crystal's structure and ground state.", "In our tests on oxides, the gap in r²SCAN with a U missed measured ones by 0.5 eV on average, and was about as often too wide as too narrow.", "With spin–orbit coupling a gap in r²SCAN+U is usually too narrow, so it needn't be nearer the real one than the gap without.", "r²SCAN+U can choose the wrong magnetic order, or give one to a crystal that really has none."], "caution": "The crystal's structure or ground state is in some doubt; see the notes after the results.", "values": {"sites": {"Np": {"isomer_shift_mm_per_s": -81, "quadrupole_coupling_mm_per_s": null}}}, "structure": {"cell": {"a": 5.204, "c": 8.788}, "sites": [["Mg", "2c", "1/3", "2/3", 0.25], ["Fe", "2b", 0, 0, 0], ["Np", "2d", "2/3", "1/3", 0.25], ["O", "12i", 0.0092, 0.3352, 0.6283]], "relaxed_in": "r²SCAN+U (U = 2.5 eV on Fe and 1 eV on Np)", "starting_structure": "a calculated one from the Alexandria database"}, "ground_state": {"method": "r²SCAN+U", "program": "dft", "energy_above_hull_meV_per_atom": 176, "magnetic_order": "antiferromagnetic"}, "notes_on_the_results": {"notes": ["At Np the calculation gives a quadrupole coupling eQVzz of +29.44 mm/s, from Vzz = +15.0 along c and η = 0.09, with Vzz in 10²¹ V/m².", "No quadrupole coupling is given as a value, since the f shell may be partly filled, and this calculation can't be relied on for which of its orbitals are filled.", "No hyperfine field is given, since at Np it usually comes mostly from the 5f electrons' orbital moment, which needs spin–orbit coupling.", "The remaining notes are on the crystal's structure and ground state.", "A non-collinear magnetic order, of which none was calculated, is likely to be lower.", "The ground state's band edges weren't searched for again with spin–orbit coupling, so its gap with that may be too wide."]}, "run_times": {"this_property": ["r²SCAN single point, 2 runs (36 atoms, spin-polarised): 20 s (24 k-points) and 50 s (90 k-points) on 16 vCPUs (Intel Xeon).", "r²SCAN single point with electric field gradients (36 atoms, 90 k-points, spin-polarised, 800 eV cutoff): 88 s on 16 vCPUs (Intel Xeon).", "Together these used 42 vCPU-minutes."]}}